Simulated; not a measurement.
{"formula": "MgH4S2Cl2", "space_group": "C2/m", "property": "refractive index and optical absorption", "method": {"name": "r²SCAN+rVV10 by independent particles, moved to HSE06's gap, without excitons, local fields, phonons or spin–orbit coupling", "program": "dft", "known_error": "In our tests on 54 crystals with direct gaps over 1.2 eV, it missed the refractive index measured below the gap by 3% on average, while Abbe numbers were about a quarter too high, and absorption near the edge was often only half the measured."}, "notes": ["Local fields would lower the index and the absorption most for light polarised perpendicular to its chains.", "The remaining notes are on the crystal's structure and ground state.", "The gap in r²SCAN+rVV10 is typically 20 to 30% too narrow, by our tests."], "values": {"refractive_index_at_long_wavelengths": 1.74, "electronic_permittivity": 3.03, "refractive_index_at_589_nm": 1.77, "refractive_index_at_589_nm_by_polarisation": {"at 43° from a": 1.71, "along b": 1.78, "at 45° from c": 1.81}, "birefringence_at_long_wavelengths": 0.093, "birefringence_at_589_nm": 0.098, "abbe_number": 40, "onset_of_direct_absorption_at_1_per_μm_eV": 5.76, "onset_above_band_gap_eV": 0.91, "onset_of_direct_absorption_at_10_per_μm_eV": 6.77, "direct_absorption_at_589_nm_per_μm": 0, "efficiency_of_an_ideal_solar_cell_0.5_μm_thick_by_direct_absorption_percent": 0.0}, "structure": {"cell": {"a": 7.541, "b": 10.843, "c": 3.611, "beta": 92.51}, "sites": [["Mg", "2a", 0, 0, 0], ["H", "8j", 0.097, 0.3307, 0.204], ["S", "4g", 0, 0.2493, 0], ["Cl", "4i", 0.2227, 0, 0.5053]], "relaxed_in": "r²SCAN+rVV10", "starting_structure": "a calculated one from the Open Quantum Materials Database"}, "ground_state": {"method": "r²SCAN+rVV10", "program": "dft", "energy_above_hull_meV_per_atom": 57, "magnetic_order": "none"}, "notes_on_the_results": {"notes": ["Every transition is moved up by 0.67 eV, which makes the least direct gap 4.85 eV, as in HSE06. That is also its band gap.", "The transition across r²SCAN+rVV10's least direct gap, at Γ, is weak: its Kane energy 2|p|²/m is 0.79 eV, as a mean over polarisations. The first transition at that point whose mean Kane energy is 1 eV or more lies 1.64 eV higher.", "Direct absorption that is under 1 per μm, but can still matter in a thick piece, begins at the least direct gap of 4.85 eV.", "Some polarisation reaches 1 per μm at 4.93 eV, and at 6.22 eV all of them do, a spread of 1.30 eV. The first polarisation lies at 42° from a and the last at 37° from c, 83° apart.", "Up to 12 eV, the mean ε₂, smoothed by 0.1 eV, has peaks of 4.9 at 8.0 eV and 4.7 at 10.7 eV.", "The onsets share the error of HSE06's gap. In our tests on crystals other than halides to which it gave 4 to 6 eV, HSE06 missed 14 measured band gaps by 0.4 eV on average, nearly always too narrow, and 28 edges of absorption by as much, either way."]}, "run_times": {"this_property": ["HSE06 single point with band energies (9 atoms, 45 k-points, bands at 4 k-points): 8 s on 16 vCPUs (AMD EPYC).", "r²SCAN+rVV10 single point with independent-particle optics (9 atoms, 120 k-points, 60-point k-mesh for the optics, 51 bands, k·p interpolation between the k-points): 26 s on 4 vCPUs (Intel Xeon).", "r²SCAN+rVV10 single point with independent-particle optics (9 atoms, 120 k-points, 1 k-point for the optics, 18 empty bands): 15 s on 4 vCPUs (Intel Xeon).", "Together these used 4.9 vCPU-minutes."]}}